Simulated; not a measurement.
{"formula": "LiCa3FeO6", "space_group": "R-3c", "property": "a calculation that gave no result", "of": {"calculation": "magnetocrystalline anisotropy", "settings": {"functional": "r2SCAN", "self-consistent": false}}, "method": {"name": "magnetocrystalline anisotropy, for the crystal as relaxed in r²SCAN+U (U = 2.5 eV on Fe)", "program": "dft"}, "notes": ["The remaining notes are on the crystal's structure and ground state.", "In our tests on oxides, the gap in r²SCAN with a U missed measured ones by 0.5 eV on average, and was about as often too wide as too narrow.", "r²SCAN+U can choose the wrong magnetic order, or give one to a crystal that really has none."], "structure": {"cell": {"a": 9.033, "c": 10.538}, "sites": [["Li", "6a", 0, 0, 0.25], ["Ca", "18e", 0.3611, 0, 0.25], ["Fe", "6b", 0, 0, 0], ["O", "36f", 0.0256, 0.1785, 0.3964]], "relaxed_in": "r²SCAN+U (U = 2.5 eV on Fe)", "starting_structure": "a guess, made by putting other elements into another crystal's structure, and relaxing or resizing it with learned potentials"}, "ground_state": {"method": "r²SCAN+U", "program": "dft", "energy_above_hull_meV_per_atom": 0, "magnetic_order": "antiferromagnetic"}, "notes_on_the_results": {"notes": ["The anisotropy is not settled, since the spins' response to spin–orbit coupling comes out unstable in second variation. Self-consistent runs, which don't need that response, weren't made. An unstable response may be the method's fault, or the calculated collinear order may be no minimum."]}, "run_times": {"this_calculation": ["r²SCAN single point with force-theorem magnetic anisotropy, stopped by an error, 3 runs (22 atoms, 54 k-points, spin-polarised): 27 to 48 s each on 16 vCPUs (Intel Xeon), summing to 1.9 min.", "r²SCAN single point (22 atoms, 54 k-points, spin-polarised): 43 s on 4 vCPUs (Intel Xeon).", "pymatgen, Ewald sums of magnetic dipoles: 1 s on 4 vCPUs (Intel Xeon).", "Together these used 33 vCPU-minutes."]}}